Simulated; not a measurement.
{"formula": "Cs(H3PO4)(H2PO4)", "space_group": "P2_1/c", "property": "Bader charges", "method": {"name": "r²SCAN, with Bader's analysis of the density", "program": "our DFT code", "known_error": "In our tests on over 100 crystals, our DFT code's and VASP's mean charges of an element differed by 0.01 e in the median, and by about 0.3 e at most, in perchlorates, where our DFT code's match a calculation with all the electrons."}, "notes": ["Sites are numbered by element in the order of the structure's list, and are given only where an element's atoms differ by 0.05 e or more.", "A Bader charge is not an oxidation state: in a salt it's usually smaller, and in an alloy it also counts how the atoms share the space.", "Our own script averages the atoms' charges, and gives any maximum of the density on a bond between two like atoms of a non-metal or metalloid to those atoms.", "The remaining notes are on the crystal's structure and ground state.", "The gap in r²SCAN is typically 20 to 30% too narrow, by our tests."], "caution": "The crystal's structure or ground state is in some doubt; see the notes after the results.", "structure": {"cell": {"a": 10.891, "b": 7.775, "c": 9.516, "beta": 96.22}, "sites": [["Cs", "4e", 0.2332, 0.1794, 0.0516], ["H", "4e", 0.0593, 0.5109, 0.84], ["H", "4e", 0.0968, 0.7335, 0.5241], ["H", "4e", 0.2637, 0.5511, 0.2044], ["H", "4e", 0.4244, 0.703, 0.464], ["H", "4e", 0.4299, 0.5134, 0.8288], ["P", "4e", 0.0722, 0.6875, 0.2409], ["P", "4e", 0.4396, 0.6975, 0.1791], ["O", "4e", 0.0592, 0.1172, 0.3172], ["O", "4e", 0.0609, 0.7026, 0.8702], ["O", "4e", 0.1127, 0.6877, 0.6239], ["O", "4e", 0.1611, 0.5376, 0.2664], ["O", "4e", 0.3472, 0.5489, 0.1501], ["O", "4e", 0.4214, 0.6592, 0.5639], ["O", "4e", 0.4322, 0.7143, 0.8188], ["O", "4e", 0.4301, 0.1167, 0.3344]], "relaxed_in": "r²SCAN", "starting_structure": "a calculated one from the Materials Cloud three-dimensional crystals database, as copied in the data set Massive Atomic Diversity"}, "values": {"mean_charges_e": {"Cs": 0.94, "H": 0.67, "P": 3.88, "O": -1.51}, "charges_of_unlike_sites_e": {"O1": -1.49, "O2": -1.53, "O3": -1.49, "O4": -1.53, "O5": -1.51, "O6": -1.48, "O7": -1.53, "O8": -1.48}, "mean_basin_volumes_Å3": {"Cs": 38.0, "H": 1.3, "P": 2.9, "O": 18.1}}, "ground_state": {"method": "r²SCAN", "program": "our DFT code", "energy_above_hull_meV_per_atom": 0, "magnetic_order": "none"}, "notes_on_the_results": {"notes": ["The basins leave out 3% of the cell, where the density is under 0.001 electrons per bohr³.", "The remaining notes are on the crystal's structure and ground state.", "Learned potentials relaxed some other structures of this formula and put them higher, and DFT didn't calculate them, so one may still be lower."]}, "run_times": {"this_property": ["Our DFT code, r²SCAN single point with Bader charges (64 atoms, 54 k-points): 53 s on 16 vCPUs (AMD EPYC)."]}}